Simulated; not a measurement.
{"formula": "Fe3Co", "space_group": "P2_1/m", "property": "Bader charges", "method": {"name": "r²SCAN, with Bader's analysis of the density", "program": "our DFT code", "known_error": "In our tests on over 100 crystals, our DFT code's and VASP's mean charges of an element differed by 0.01 e in the median, and by about 0.3 e at most, in perchlorates, where our DFT code's match a calculation with all the electrons."}, "notes": ["Sites are numbered by element in the order of the structure's list, and are given only where an element's atoms differ by 0.05 e or more.", "A Bader charge is not an oxidation state: in a salt it's usually smaller, and in an alloy it also counts how the atoms share the space.", "Our own script averages the atoms' charges, and gives any maximum of the density on a bond between two like atoms of a non-metal or metalloid to those atoms.", "Electrons between the atoms, as in an electride, count as an atom's unless the density has a maximum there.", "The remaining notes are on the crystal's structure and ground state.", "r²SCAN puts the magnetic metals Cr, Fe and Co too low in energy beside many of their compounds, so one that has been made can seem unstable, most of all where that element is among its competing phases.", "r²SCAN can give a metal moments that are too large, or that the real one lacks, and can choose the wrong order."], "caution": "The crystal's structure or ground state is in some doubt; see the notes after the results.", "structure": {"cell": {"a": 2.468, "b": 4.012, "c": 9.324, "beta": 94.78}, "sites": [["Fe", "2e", 0.0599, 0.25, 0.1892], ["Fe", "2e", 0.3107, 0.25, 0.9362], ["Fe", "2e", 0.5516, 0.25, 0.6832], ["Co", "2e", 0.8134, 0.25, 0.4372]], "relaxed_in": "r²SCAN", "starting_structure": "a calculated one from the Alexandria database"}, "values": {"mean_charges_e": {"Fe": 0.05, "Co": -0.14}, "charges_of_unlike_sites_e": {"Fe1": 0.04, "Fe2": 0.0, "Fe3": 0.1}, "mean_basin_volumes_Å3": {"Fe": 11.5, "Co": 11.6}}, "ground_state": {"method": "r²SCAN", "program": "our DFT code", "energy_above_hull_meV_per_atom": 52, "magnetic_order": "ferromagnetic"}, "notes_on_the_results": {"notes": ["The remaining notes are on the crystal's structure and ground state.", "Another structure of this formula, one from the Materials Project in space group P4/mmm, lies 47 meV per atom below the crystal."]}, "run_times": {"this_property": ["Our DFT code, r²SCAN single point with Bader charges (8 atoms, 960 k-points, spin-polarised): 51 s on 16 vCPUs (AMD EPYC)."]}}